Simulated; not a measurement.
{"formula": "KPb2Br5", "space_group": "P2_1/c", "property": "orbital make-up of the electronic states", "method": {"name": "r²SCAN+rVV10, with Löwdin's projections of the states", "program": "our DFT code", "known_error": "In our tests on 61 crystals, our DFT code and VASP agreed within 0.05 eV on a centre and 1 point on a share nine times in ten, but another choice of orbitals often changes a share by 10 to 60% of itself, and typically moves a centre by 0.1 eV, or by 0.3 for an early metal's d and 0.7 for a metal's p."}, "notes": ["Our DFT code projects the states on free atoms' orbitals, made orthogonal by Löwdin's method, and our own script averages over energy, so counts and shares are approximate.", "A shell's centre is the mean energy of the middle 80% of its filled states, over all its element's atoms, and its marks are the means around their 10% and 90% points. Its count includes its share of the bonds, so a formally empty shell has one too.", "Energies are from the valence-band top, and states are counted down to −17 eV. A shell may have gaps between its marks, so its centre is a mean and needn't be a level. Weight in a distant band can pull a mark far out, and the centre too.", "The shares of the highest filled and the lowest empty state are means over any states that are degenerate with them. Those within 0.3 eV can differ, since a flatter band nearby can outweigh that state.", "The rest of the states lies in shells that aren't named, such as most elements' outer s, or in no orbital, as between the atoms. Most metals' empty p shells aren't projected on, so their neighbours' counts and shares take in part of that weight.", "These states are calculated without spin–orbit coupling, which would split Br 4p and Pb 6p.", "The remaining notes are on the crystal's structure and ground state.", "Without spin–orbit coupling, the gap in r²SCAN+rVV10 of a halide of Tl or Pb is typically about 10% too narrow.", "With spin–orbit coupling a gap in r²SCAN+rVV10 is usually too narrow, so it needn't be nearer the real one than the gap without."], "caution": "The crystal's structure or ground state is in some doubt; see the notes after the results.", "values": {"filled_shells": {"K 3p": {"electrons_per_atom": 6.0, "centre_eV": -12.4, "lower_mark_eV": -12.4, "upper_mark_eV": -12.4}, "Pb 6s": {"electrons_per_atom": 2.0, "centre_eV": -6.44, "lower_mark_eV": -7.5, "upper_mark_eV": -0.8}, "Pb 6p": {"electrons_per_atom": 1.4, "centre_eV": null, "lower_mark_eV": null, "upper_mark_eV": -1.4}, "Br 4p": {"electrons_per_atom": 5.5, "centre_eV": -1.55, "lower_mark_eV": -3.1, "upper_mark_eV": -0.5}}, "shares_within_0.3_eV_of_the_valence_band_top_percent": {"Br 4p": 84, "Pb 6s": 14, "Pb 6p": 1, "the rest": 1}, "shares_within_0.3_eV_of_the_conduction_band_bottom_percent": {"Pb 6p": 75, "Br 4p": 11, "the rest": 13}, "shares_of_the_highest_filled_state_percent": {"Br 4p": 83, "Pb 6s": 16, "Pb 6p": 1}, "shares_of_the_lowest_empty_state_percent": {"Pb 6p": 77, "Br 4p": 8, "the rest": 14}}, "structure": {"cell": {"a": 9.214, "b": 8.318, "c": 13.005, "beta": 90.01}, "sites": [["K", "4e", 0.0078, 0.0516, 0.3289], ["Pb", "4e", 0.2446, 0.5717, 0.4937], ["Pb", "4e", 0.4892, -0.0082, 0.6766], ["Br", "4e", 0.043, 0.1803, 0.083], ["Br", "4e", 0.267, 0.1548, 0.8122], ["Br", "4e", 0.2632, 0.6885, 0.7211], ["Br", "4e", 0.2749, 0.5376, 0.9981], ["Br", "4e", 0.4569, 0.1657, 0.0979]], "relaxed_in": "r²SCAN+rVV10", "starting_structure": "a calculated one from the Materials Project"}, "ground_state": {"method": "r²SCAN+rVV10", "program": "our DFT code", "energy_above_hull_meV_per_atom": 0, "magnetic_order": "none"}, "notes_on_the_results": {"notes": ["Part of Pb 6p lies far down, among the s bands, which pull its lower mark down to −13.9 eV, and can pull its centre too, which comes out at −3.73 eV, so neither is given as a value.", "The highest energy at which K 3p holds most of the states is −12.30 eV, and the next band begins 4.85 eV above that.", "The remaining notes are on the crystal's structure and ground state.", "Learned potentials relaxed some other structures of this formula and put them higher, and DFT didn't calculate them, so one may still be lower.", "The ground state's band edges weren't searched for again with spin–orbit coupling, so its gap with that may be too wide."]}, "run_times": {"this_property": ["Our DFT code, r²SCAN+rVV10 single point with density of states (32 atoms, 3×3×3 k-mesh, 210-point k-mesh for the density of states): 81 s on 16 vCPUs (AMD EPYC)."]}}